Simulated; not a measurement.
{"formula": "TlSn2SbO8", "space_group": "Cmmm", "property": "Mössbauer parameters", "of": {"nucleus": "121Sb"}, "method": {"name": "r²SCAN", "program": "dft", "known_error": "In our tests its isomer shifts missed 16 measured ones by 0.5 mm/s on average, and its quadrupole couplings missed 83 measured ones of various elements, three of them Sb's, by 10% in the median."}, "notes": ["The parameters are for atoms at rest. Velocities are for the γ ray of 37.13 keV. The coupling is eQVzz, for the ground level's tabulated quadrupole moment Q of −543 mb (Stone, IAEA, INDC(NDS)-0833, 2021).", "The isomer shift is against InSb, from the density at the nucleus by a straight line that is fitted to the measured shifts of 16 sites. In our tests that line put InSb itself at +0.47 mm/s, and not at zero. How well it ranks similar crystals hasn't been tested.", "Spin–orbit coupling is left out, which can move the gradients at and beside Tl, Sn and Sb. In our tests it moved some heavy elements' by next to nothing, and Bi's in Bi₂Se₃ by over half.", "The remaining notes are on the crystal's structure and ground state.", "The gap of an oxide of Zn, Cd, In or tetravalent Sn in r²SCAN is often half the real one."], "values": {"sites": {"Sb": {"isomer_shift_mm_per_s": 8.41, "quadrupole_coupling_mm_per_s": -3.37, "Vzz_1e21_V_per_m2": 7.69, "asymmetry": 0.08, "Vzz_axis": "along b (towards a neighbouring O)"}}}, "structure": {"cell": {"a": 6.75, "b": 6.786, "c": 6.541}, "sites": [["Tl", "2a", 0, 0, 0], ["Sn", "4l", 0, 0.5, 0.253], ["Sb", "2d", 0, 0, 0.5], ["O", "4i", 0, 0.3179, 0], ["O", "4j", 0, 0.2997, 0.5], ["O", "8o", 0.197, 0, 0.2774]], "relaxed_in": "r²SCAN", "starting_structure": "a calculated one from the Alexandria database"}, "ground_state": {"method": "r²SCAN", "program": "dft", "energy_above_hull_meV_per_atom": 27, "magnetic_order": "none"}, "notes_on_the_results": {"notes": ["By Löwdin's projections, Sb's valence shell holds 0.97 s and 1.73 p electrons, of which the p orbital along the axis of Vzz holds 0.59 electrons, and the two across it 0.57 each on average. These counts move charge from anions to cations, so they compare only between sites with like neighbours, and to about 0.03 electron. In our tests an imbalance of under 0.2 electron followed the gradient poorly. In a few test crystals an s electron was worth about −19 mm/s of shift, and a p electron +1."]}, "run_times": {"this_property": ["r²SCAN single point with electric field gradients (12 atoms, 256 k-points): 20 s on 4 vCPUs (Intel Xeon).", "r²SCAN single point (12 atoms, 256 k-points): 25 s on 4 vCPUs (Intel Xeon).", "Together these used 3.0 vCPU-minutes."]}}